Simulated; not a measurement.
{"material": "monolayer GaSe on Cu(110)", "family": "contacts to monolayer semiconductors", "design": {"channel": "GaSe", "contact": "Cu", "face": "(110)"}, "system": "monolayer GaSe on Cu(110)", "channel": "GaSe", "contact": "Cu", "contact_structure": "fcc", "contact_face": "(110)", "method": "One unstrained sheet on a slab of the contact, relaxed in r²SCAN+rVV10 by our DFT code, with 0.1 eV of Gaussian smearing, from a structure that the learned potential PET-MAD had chosen and relaxed. The Fermi level and the electrostatic potential are from r²SCAN+rVV10 single points in our DFT code. The work of separation is from r²SCAN+rVV10 single points on the whole and its two parts, in our DFT code. The free sheet's HSE06 band edges, from our DFT code, with corrections for spin–orbit coupling and the k-mesh from r²SCAN+rVV10 in VASP 6.6.1 (our patched build), are placed by the electrostatic potential at the sheet's innermost atoms. The values are the cells' weighted mean. The sheet can shift the work function even of this contact's underside, so that is taken from a single point on each bare slab, with the contact's atoms left in place, in r²SCAN+rVV10 in our DFT code. The change in the vacuum level is counted from that bare underside too, so it includes any change that the sheet makes by moving the contact's top atoms.", "check_against_measurements": {"summary": "Against published spectra of 18 monolayers on clean conductors (such as those of Bruix et al.), hole barriers were 0.20 eV off (root mean square, and 0.64 at worst), and the change from one channel to another 0.13 eV off, while three monolayer transistors' electron barriers (Xing et al. and Liu et al.) were 0.16 to 0.63 eV under the calculated ones. The change from one contact to another is much less sure: in those spectra it was 0.23 eV off, no better than predicting no change (0.20), and in devices, mostly of thicker flakes that were calculated as one sheet, it was 0.34 eV off against 0.42, a gain that rests on one laboratory's series, with only 5 of 14 large calculated changes measured at half their size or more. One more measured contact gave no result, as its relaxation didn't settle. A later comparison, with one spectrum each of MoSSe, WSSe, PtTe₂, phosphorene, arsenene and PbI₂ (such as that of Sakano et al.), was worse: their hole barriers were 0.38 eV off (0.73 for phosphorene), and a change of channel 0.41 eV, against 0.73 for predicting none. Beyond those, only the dichalcogenides of Mo and W, PtSe₂, InSe and GaSe were compared. The other properties, the metallic compounds and most of the other contacts weren't.", "properties": {"electron barrier": {"bar": "missed, with an error of 0.23 eV in a change of contact in spectra, against 0.20 for predicting no change, though it met the bar in devices and, over all the spectra, for a change of channel", "least_change_taken_as_resolved": "0.45 eV"}, "hole barrier": {"bar": "missed, with an error of 0.23 eV in a change of contact in spectra, against 0.20 for predicting no change, though it met the bar in devices and, over all the spectra, for a change of channel", "least_change_taken_as_resolved": "0.45 eV"}}, "failed": {"a barrier's change between two contacts, against spectra": "an error in a change of 0.23 eV, against a bar of 0.40 and 0.20 for predicting no change, though it beat that against devices"}}, "limits": "This is an ideal, clean and static contact to an undoped sheet, unlike a metal that is evaporated straight onto one. The free sheet's edges are moved rigidly, which leaves out the contact's screening of the gap and the mixing of their states. Barriers read from transistors can be far lower. Only pure Fe, Co and Ni have spin, and no charge density wave is looked for, though a contact's free top layer can relax into one. A thin slab's work function and the change in its vacuum level swing with its thickness, and the sheet can settle differently on each slab. Here the two slabs' changes are 0.18 eV apart (4.0% of the work function).", "caution": "Some of these results are doubtful; see the notes after them.", "definitions": "The electron barrier is the sheet's conduction edge less the Fermi level, and the hole barrier the Fermi level less its valence edge. The spacing is between the two facing planes of atoms. The work of separation parts the two without letting either relax.", "free_sheet": {"structure": "GaSe type", "lattice_A": [3.75, 3.75], "ionisation_energy_eV": 6.312, "electron_affinity_eV": 3.324}, "values": {"electron_barrier_eV": 0.663, "hole_barrier_eV": 2.325, "work_function_of_slab_underside_eV": 4.497, "vacuum_level_change_on_adding_sheet_eV": -0.476, "rigid_work_of_separation_J_per_m2": 0.716, "spacing_between_outer_planes_A": 2.323}, "cells": [{"contact_thickness": "7 planes", "contact_strains": [0.0264, -0.0375], "area_A2": 97.44, "weight": 0.5, "values": {"electron_barrier_eV": 0.678, "hole_barrier_eV": 2.31, "work_function_of_slab_underside_eV": 4.413, "vacuum_level_change_on_adding_sheet_eV": -0.386, "rigid_work_of_separation_J_per_m2": 0.706, "spacing_between_outer_planes_A": 2.356}, "largest_force_eV_per_A": 0.006, "structure_from_learned_potential": {"cell_A": [[7.5, 0.0, 0.0], [-0.0, 12.991, 0.0], [0.0, 0.0, 28.659]], "symbols": ["Ga", "Ga", "Se", "Se", "Ga", "Ga", "Se", "Se", "Ga", "Ga", "Se", "Se", "Ga", "Ga", "Se", "Se", "Ga", "Ga", "Se", "Se", "Ga", "Ga", "Se", "Se", "Ga", "Ga", "Se", "Se", "Ga", "Ga", "Se", "Se", "Cu", "Cu", "Cu", "Cu", "Cu", "Cu", "Cu", "Cu", "Cu", "Cu", "Cu", "Cu", "Cu", "Cu", "Cu", "Cu", "Cu", "Cu", "Cu", "Cu", "Cu", "Cu", "Cu", "Cu", "Cu", "Cu", "Cu", "Cu", "Cu", "Cu", "Cu", "Cu", "Cu", "Cu", "Cu", "Cu", "Cu", "Cu", "Cu", "Cu", "Cu", "Cu", "Cu", "Cu", "Cu", "Cu", "Cu", "Cu", "Cu", "Cu", "Cu", "Cu", "Cu", "Cu", "Cu", "Cu", "Cu", "Cu", "Cu", "Cu", "Cu", "Cu", "Cu", "Cu", "Cu", "Cu", "Cu", "Cu", "Cu", "Cu", "Cu", "Cu", "Cu", "Cu", "Cu", "Cu", "Cu"], "positions_A": [[4.77, 3.545, 20.44], [4.796, 3.564, 17.97], [4.806, 5.688, 21.645], [4.887, 5.726, 16.75], [8.546, 3.531, 20.445], [8.582, 3.534, 17.984], [8.554, 5.686, 21.626], [8.612, 5.702, 16.819], [6.678, 6.778, 20.473], [6.706, 6.798, 18.011], [6.646, 8.943, 21.649], [6.612, 8.945, 16.807], [4.756, 10.014, 20.497], [4.734, 9.972, 18.043], [4.739, 12.202, 21.621], [4.693, 12.142, 16.84], [10.439, 6.776, 20.474], [10.478, 6.778, 18.009], [10.385, 8.936, 21.659], [10.36, 8.914, 16.8], [8.518, 10.035, 20.486], [8.492, 9.994, 18.018], [8.502, 12.203, 21.647], [8.452, 12.156, 16.744], [6.626, 13.255, 20.455], [6.614, 13.221, 17.994], [6.652, 15.439, 21.585], [6.682, 15.42, 16.854], [10.357, 13.284, 20.448], [10.324, 13.261, 17.968], [10.409, 15.442, 21.623], [10.448, 15.447, 16.735], [6.808, 2.363, 14.454], [3.412, 1.201, 14.436], [0.031, -0.003, 14.444], [6.114, 4.726, 14.432], [2.72, 3.527, 14.439], [5.421, 7.052, 14.45], [1.985, 5.883, 14.48], [4.766, 9.419, 14.441], [1.406, 8.302, 14.455], [4.13, 11.831, 14.474], [0.697, 10.658, 14.433], [1.348, 1.766, 13.234], [5.468, 0.596, 13.244], [2.08, 12.414, 13.234], [0.669, 4.128, 13.241], [4.778, 2.957, 13.23], [-0.009, 6.509, 13.247], [4.05, 5.299, 13.239], [6.827, 8.855, 13.258], [3.4, 7.659, 13.235], [6.137, 11.214, 13.243], [2.744, 10.06, 13.243], [3.409, 1.181, 11.98], [0.0, 12.991, 11.98], [4.091, 11.81, 11.98], [2.727, 3.543, 11.98], [6.819, 2.362, 11.98], [2.046, 5.905, 11.98], [6.137, 4.724, 11.98], [1.364, 8.267, 11.98], [5.455, 7.086, 11.98], [0.682, 10.629, 11.98], [4.773, 9.448, 11.98], [5.455, 0.59, 10.7], [2.046, 12.401, 10.7], [6.137, 11.22, 10.7], [4.773, 2.952, 10.7], [1.364, 1.772, 10.7], [4.091, 5.315, 10.7], [0.682, 4.134, 10.7], [3.409, 7.677, 10.7], [0.0, 6.496, 10.7], [2.727, 10.039, 10.7], [6.819, 8.858, 10.7], [0.0, 0.0, 9.463], [4.091, 11.81, 9.463], [0.682, 10.629, 9.463], [6.819, 2.362, 9.463], [3.409, 1.181, 9.463], [6.137, 4.724, 9.463], [2.727, 3.543, 9.463], [5.455, 7.086, 9.463], [2.046, 5.905, 9.463], [4.773, 9.448, 9.463], [1.364, 8.267, 9.463], [2.046, 12.401, 8.143], [6.137, 11.22, 8.143], [2.727, 10.039, 8.143], [1.364, 1.772, 8.143], [5.455, 0.59, 8.143], [0.682, 4.134, 8.143], [4.773, 2.952, 8.143], [0.0, 6.496, 8.143], [4.091, 5.315, 8.143], [6.819, 8.858, 8.143], [3.409, 7.677, 8.143], [4.091, 11.81, 7.0], [0.682, 10.629, 7.0], [4.773, 9.448, 7.0], [3.409, 1.181, 7.0], [0.0, 0.0, 7.0], [2.727, 3.543, 7.0], [6.819, 2.362, 7.0], [2.046, 5.905, 7.0], [6.137, 4.724, 7.0], [1.364, 8.267, 7.0], [5.455, 7.086, 7.0]]}, "structure_after_dft": {"cell_A": [[7.5, 0.0, 0.0], [-0.0, 12.991, 0.0], [0.0, 0.0, 28.659]], "symbols": ["Ga", "Ga", "Se", "Se", "Ga", "Ga", "Se", "Se", "Ga", "Ga", "Se", "Se", "Ga", "Ga", "Se", "Se", "Ga", "Ga", "Se", "Se", "Ga", "Ga", "Se", "Se", "Ga", "Ga", "Se", "Se", "Ga", "Ga", "Se", "Se", "Cu", "Cu", "Cu", "Cu", "Cu", "Cu", "Cu", "Cu", "Cu", "Cu", "Cu", "Cu", "Cu", "Cu", "Cu", "Cu", "Cu", "Cu", "Cu", "Cu", "Cu", "Cu", "Cu", "Cu", "Cu", "Cu", "Cu", "Cu", "Cu", "Cu", "Cu", "Cu", "Cu", "Cu", "Cu", "Cu", "Cu", "Cu", "Cu", "Cu", "Cu", "Cu", "Cu", "Cu", "Cu", "Cu", "Cu", "Cu", "Cu", "Cu", "Cu", "Cu", "Cu", "Cu", "Cu", "Cu", "Cu", "Cu", "Cu", "Cu", "Cu", "Cu", "Cu", "Cu", "Cu", "Cu", "Cu", "Cu", "Cu", "Cu", "Cu", "Cu", "Cu", "Cu", "Cu", "Cu", "Cu"], "positions_A": [[4.783, 3.54, 20.427], [4.784, 3.564, 17.987], [4.809, 5.687, 21.618], [4.873, 5.726, 16.765], [8.552, 3.527, 20.433], [8.573, 3.536, 17.998], [8.557, 5.682, 21.606], [8.613, 5.705, 16.824], [6.684, 6.776, 20.457], [6.707, 6.788, 18.024], [6.651, 8.934, 21.635], [6.619, 8.939, 16.822], [4.761, 10.003, 20.485], [4.737, 9.971, 18.054], [4.747, 12.187, 21.61], [4.688, 12.141, 16.853], [10.439, 6.777, 20.462], [10.473, 6.783, 18.028], [10.389, 8.93, 21.647], [10.359, 8.92, 16.81], [8.522, 10.022, 20.474], [8.495, 10.0, 18.035], [8.507, 12.192, 21.627], [8.444, 12.165, 16.764], [6.629, 13.247, 20.449], [6.602, 13.23, 18.015], [6.661, 15.433, 21.568], [6.671, 15.423, 16.863], [10.37, 13.27, 20.442], [10.318, 13.266, 17.996], [10.418, 15.436, 21.597], [10.435, 15.444, 16.752], [6.813, 2.367, 14.464], [3.418, 1.201, 14.435], [0.031, -0.003, 14.448], [6.116, 4.731, 14.432], [2.719, 3.534, 14.446], [5.428, 7.065, 14.45], [1.994, 5.89, 14.479], [4.774, 9.429, 14.444], [1.391, 8.292, 14.454], [4.13, 11.831, 14.474], [0.699, 10.647, 14.432], [1.351, 1.767, 13.242], [5.471, 0.598, 13.252], [2.079, 12.414, 13.245], [0.67, 4.129, 13.246], [4.778, 2.958, 13.235], [-0.01, 6.505, 13.248], [4.053, 5.302, 13.253], [6.826, 8.856, 13.265], [3.401, 7.665, 13.246], [6.142, 11.217, 13.246], [2.744, 10.056, 13.251], [3.409, 1.181, 11.98], [0.0, 12.991, 11.98], [4.091, 11.81, 11.98], [2.727, 3.543, 11.98], [6.819, 2.362, 11.98], [2.046, 5.905, 11.98], [6.137, 4.724, 11.98], [1.364, 8.267, 11.98], [5.455, 7.086, 11.98], [0.682, 10.629, 11.98], [4.773, 9.448, 11.98], [5.455, 0.59, 10.699], [2.046, 12.401, 10.699], [6.137, 11.22, 10.699], [4.773, 2.952, 10.699], [1.364, 1.772, 10.699], [4.091, 5.315, 10.699], [0.682, 4.134, 10.699], [3.409, 7.677, 10.699], [0.0, 6.496, 10.699], [2.727, 10.039, 10.699], [6.819, 8.858, 10.699], [0.0, 0.0, 9.459], [4.091, 11.81, 9.459], [0.682, 10.629, 9.459], [6.819, 2.362, 9.459], [3.409, 1.181, 9.459], [6.137, 4.724, 9.459], [2.727, 3.543, 9.459], [5.455, 7.086, 9.459], [2.046, 5.905, 9.459], [4.773, 9.448, 9.459], [1.364, 8.267, 9.459], [2.046, 12.401, 8.14], [6.137, 11.22, 8.14], [2.727, 10.039, 8.14], [1.364, 1.772, 8.14], [5.455, 0.59, 8.14], [0.682, 4.134, 8.14], [4.773, 2.952, 8.14], [0.0, 6.496, 8.14], [4.091, 5.315, 8.14], [6.819, 8.858, 8.14], [3.409, 7.677, 8.14], [4.091, 11.81, 6.994], [0.682, 10.629, 6.994], [4.773, 9.448, 6.994], [3.409, 1.181, 6.994], [0.0, 0.0, 6.994], [2.727, 3.543, 6.994], [6.819, 2.362, 6.994], [2.046, 5.905, 6.994], [6.137, 4.724, 6.994], [1.364, 8.267, 6.994], [5.455, 7.086, 6.994]]}}, {"contact_thickness": "8 planes", "contact_strains": [0.0264, -0.0375], "area_A2": 97.44, "weight": 0.5, "values": {"electron_barrier_eV": 0.649, "hole_barrier_eV": 2.339, "work_function_of_slab_underside_eV": 4.581, "vacuum_level_change_on_adding_sheet_eV": -0.567, "rigid_work_of_separation_J_per_m2": 0.726, "spacing_between_outer_planes_A": 2.289}, "largest_force_eV_per_A": 0.022, "structure_from_learned_potential": {"cell_A": [[7.5, 0.0, 0.0], [-0.0, 12.991, 0.0], [0.0, 0.0, 29.942]], "symbols": ["Ga", "Ga", "Se", "Se", "Ga", "Ga", "Se", "Se", "Ga", "Ga", "Se", "Se", "Ga", "Ga", "Se", "Se", "Ga", "Ga", "Se", "Se", "Ga", "Ga", "Se", "Se", "Ga", "Ga", "Se", "Se", "Ga", "Ga", "Se", "Se", "Cu", "Cu", "Cu", "Cu", "Cu", "Cu", "Cu", "Cu", "Cu", "Cu", "Cu", "Cu", "Cu", "Cu", "Cu", "Cu", "Cu", "Cu", "Cu", "Cu", "Cu", "Cu", "Cu", "Cu", "Cu", "Cu", "Cu", "Cu", "Cu", "Cu", "Cu", "Cu", "Cu", "Cu", "Cu", "Cu", "Cu", "Cu", "Cu", "Cu", "Cu", "Cu", "Cu", "Cu", "Cu", "Cu", "Cu", "Cu", "Cu", "Cu", "Cu", "Cu", "Cu", "Cu", "Cu", "Cu", "Cu", "Cu", "Cu", "Cu", "Cu", "Cu", "Cu", "Cu", "Cu", "Cu", "Cu", "Cu", "Cu", "Cu", "Cu", "Cu", "Cu", "Cu", "Cu", "Cu", "Cu", "Cu", "Cu", "Cu", "Cu", "Cu", "Cu", "Cu", "Cu", "Cu", "Cu", "Cu"], "positions_A": [[6.11, 0.039, 21.754], [6.132, 0.042, 19.286], [6.116, 2.197, 22.931], [6.149, 2.215, 18.116], [9.85, 0.044, 21.754], [9.84, 0.06, 19.276], [9.866, 2.2, 22.936], [9.918, 2.229, 18.048], [7.994, 3.283, 21.757], [8.017, 3.306, 19.292], [7.988, 5.446, 22.942], [7.995, 5.448, 18.09], [6.117, 6.538, 21.768], [6.11, 6.526, 19.313], [6.103, 8.707, 22.94], [6.052, 8.684, 18.066], [11.74, 3.282, 21.756], [11.743, 3.313, 19.3], [11.74, 5.448, 22.936], [11.754, 5.462, 18.098], [9.862, 6.534, 21.77], [9.858, 6.514, 19.319], [9.852, 8.705, 22.942], [9.803, 8.67, 18.108], [7.975, 9.789, 21.763], [7.953, 9.762, 19.287], [7.981, 11.954, 22.933], [7.985, 11.949, 18.042], [11.724, 9.777, 21.765], [11.718, 9.741, 19.302], [11.732, 11.951, 22.921], [11.726, 11.935, 18.142], [6.776, 2.348, 15.772], [3.389, 1.189, 15.741], [0.0, -0.013, 15.746], [6.14, 4.743, 15.738], [2.7, 3.513, 15.749], [5.452, 7.096, 15.738], [2.003, 5.872, 15.76], [4.798, 9.435, 15.739], [1.408, 8.294, 15.78], [4.093, 11.814, 15.764], [0.69, 10.655, 15.738], [1.327, 1.756, 14.536], [5.445, 0.587, 14.541], [2.054, 12.41, 14.526], [0.665, 4.115, 14.539], [4.762, 2.959, 14.537], [0.002, 6.513, 14.541], [4.07, 5.307, 14.547], [6.848, 8.866, 14.537], [3.402, 7.665, 14.542], [6.128, 11.214, 14.534], [2.736, 10.048, 14.541], [3.409, 1.181, 13.271], [0.0, 12.991, 13.271], [4.091, 11.81, 13.271], [2.727, 3.543, 13.271], [6.819, 2.362, 13.271], [2.046, 5.905, 13.271], [6.137, 4.724, 13.271], [1.364, 8.267, 13.271], [5.455, 7.086, 13.271], [0.682, 10.629, 13.271], [4.773, 9.448, 13.271], [5.455, 0.59, 11.99], [2.046, 12.401, 11.99], [6.137, 11.22, 11.99], [4.773, 2.952, 11.99], [1.364, 1.772, 11.99], [4.091, 5.315, 11.99], [0.682, 4.134, 11.99], [3.409, 7.677, 11.99], [0.0, 6.496, 11.99], [2.727, 10.039, 11.99], [6.819, 8.858, 11.99], [0.0, 0.0, 10.728], [4.091, 11.81, 10.728], [0.682, 10.629, 10.728], [6.819, 2.362, 10.728], [3.409, 1.181, 10.728], [6.137, 4.724, 10.728], [2.727, 3.543, 10.728], [5.455, 7.086, 10.728], [2.046, 5.905, 10.728], [4.773, 9.448, 10.728], [1.364, 8.267, 10.728], [2.046, 12.401, 9.464], [6.137, 11.22, 9.464], [2.727, 10.039, 9.464], [1.364, 1.772, 9.464], [5.455, 0.59, 9.464], [0.682, 4.134, 9.464], [4.773, 2.952, 9.464], [0.0, 6.496, 9.464], [4.091, 5.315, 9.464], [6.819, 8.858, 9.464], [3.409, 7.677, 9.464], [4.091, 11.81, 8.151], [0.682, 10.629, 8.151], [4.773, 9.448, 8.151], [3.409, 1.181, 8.151], [0.0, 0.0, 8.151], [2.727, 3.543, 8.151], [6.819, 2.362, 8.151], [2.046, 5.905, 8.151], [6.137, 4.724, 8.151], [1.364, 8.267, 8.151], [5.455, 7.086, 8.151], [6.137, 11.22, 7.0], [2.727, 10.039, 7.0], [6.819, 8.858, 7.0], [5.455, 0.59, 7.0], [2.046, 12.401, 7.0], [4.773, 2.952, 7.0], [1.364, 1.772, 7.0], [4.091, 5.315, 7.0], [0.682, 4.134, 7.0], [3.409, 7.677, 7.0], [0.0, 6.496, 7.0]]}, "structure_after_dft": {"cell_A": [[7.5, 0.0, 0.0], [-0.0, 12.991, 0.0], [0.0, 0.0, 29.942]], "symbols": ["Ga", "Ga", "Se", "Se", "Ga", "Ga", "Se", "Se", "Ga", "Ga", "Se", "Se", "Ga", "Ga", "Se", "Se", "Ga", "Ga", "Se", "Se", "Ga", "Ga", "Se", "Se", "Ga", "Ga", "Se", "Se", "Ga", "Ga", "Se", "Se", "Cu", "Cu", "Cu", "Cu", "Cu", "Cu", "Cu", "Cu", "Cu", "Cu", "Cu", "Cu", "Cu", "Cu", "Cu", "Cu", "Cu", "Cu", "Cu", "Cu", "Cu", "Cu", "Cu", "Cu", "Cu", "Cu", "Cu", "Cu", "Cu", "Cu", "Cu", "Cu", "Cu", "Cu", "Cu", "Cu", "Cu", "Cu", "Cu", "Cu", "Cu", "Cu", "Cu", "Cu", "Cu", "Cu", "Cu", "Cu", "Cu", "Cu", "Cu", "Cu", "Cu", "Cu", "Cu", "Cu", "Cu", "Cu", "Cu", "Cu", "Cu", "Cu", "Cu", "Cu", "Cu", "Cu", "Cu", "Cu", "Cu", "Cu", "Cu", "Cu", "Cu", "Cu", "Cu", "Cu", "Cu", "Cu", "Cu", "Cu", "Cu", "Cu", "Cu", "Cu", "Cu", "Cu", "Cu", "Cu"], "positions_A": [[6.134, 0.035, 21.679], [6.149, 0.037, 19.242], [6.162, 2.206, 22.818], [6.222, 2.223, 18.087], [9.862, 0.054, 21.676], [9.848, 0.081, 19.229], [9.911, 2.21, 22.848], [9.993, 2.242, 17.974], [8.051, 3.3, 21.678], [8.109, 3.328, 19.238], [8.013, 5.447, 22.869], [8.062, 5.46, 17.995], [6.148, 6.543, 21.697], [6.172, 6.532, 19.251], [6.101, 8.704, 22.87], [6.032, 8.692, 17.985], [11.783, 3.3, 21.681], [11.82, 3.333, 19.245], [11.774, 5.453, 22.863], [11.817, 5.471, 18.013], [9.889, 6.526, 21.712], [9.914, 6.503, 19.275], [9.842, 8.699, 22.86], [9.776, 8.667, 18.071], [7.964, 9.787, 21.696], [7.911, 9.775, 19.245], [8.0, 11.954, 22.852], [7.994, 11.954, 17.979], [11.719, 9.76, 21.699], [11.694, 9.735, 19.26], [11.744, 11.949, 22.815], [11.729, 11.935, 18.113], [6.776, 2.354, 15.749], [3.394, 1.191, 15.726], [0.002, -0.003, 15.726], [6.13, 4.738, 15.73], [2.696, 3.523, 15.732], [5.458, 7.092, 15.733], [1.996, 5.874, 15.761], [4.81, 9.441, 15.731], [1.416, 8.294, 15.76], [4.104, 11.818, 15.745], [0.705, 10.656, 15.722], [1.332, 1.76, 14.546], [5.448, 0.589, 14.547], [2.063, 12.411, 14.536], [0.662, 4.119, 14.54], [4.762, 2.961, 14.538], [0.002, 6.516, 14.547], [4.067, 5.309, 14.568], [6.857, 8.869, 14.553], [3.412, 7.664, 14.548], [6.137, 11.217, 14.54], [2.751, 10.05, 14.55], [3.409, 1.181, 13.275], [0.0, 12.991, 13.275], [4.091, 11.81, 13.275], [2.727, 3.543, 13.275], [6.819, 2.362, 13.275], [2.046, 5.905, 13.275], [6.137, 4.724, 13.275], [1.364, 8.267, 13.275], [5.455, 7.086, 13.275], [0.682, 10.629, 13.275], [4.773, 9.448, 13.275], [5.455, 0.59, 12.014], [2.046, 12.401, 12.014], [6.137, 11.22, 12.014], [4.773, 2.952, 12.014], [1.364, 1.772, 12.014], [4.091, 5.315, 12.014], [0.682, 4.134, 12.014], [3.409, 7.677, 12.014], [0.0, 6.496, 12.014], [2.727, 10.039, 12.014], [6.819, 8.858, 12.014], [0.0, 0.0, 10.763], [4.091, 11.81, 10.763], [0.682, 10.629, 10.763], [6.819, 2.362, 10.763], [3.409, 1.181, 10.763], [6.137, 4.724, 10.763], [2.727, 3.543, 10.763], [5.455, 7.086, 10.763], [2.046, 5.905, 10.763], [4.773, 9.448, 10.763], [1.364, 8.267, 10.763], [2.046, 12.401, 9.513], [6.137, 11.22, 9.513], [2.727, 10.039, 9.513], [1.364, 1.772, 9.513], [5.455, 0.59, 9.513], [0.682, 4.134, 9.513], [4.773, 2.952, 9.513], [0.0, 6.496, 9.513], [4.091, 5.315, 9.513], [6.819, 8.858, 9.513], [3.409, 7.677, 9.513], [4.091, 11.81, 8.208], [0.682, 10.629, 8.208], [4.773, 9.448, 8.208], [3.409, 1.181, 8.208], [0.0, 0.0, 8.208], [2.727, 3.543, 8.208], [6.819, 2.362, 8.208], [2.046, 5.905, 8.208], [6.137, 4.724, 8.208], [1.364, 8.267, 8.208], [5.455, 7.086, 8.208], [6.137, 11.22, 7.064], [2.727, 10.039, 7.064], [6.819, 8.858, 7.064], [5.455, 0.59, 7.064], [2.046, 12.401, 7.064], [4.773, 2.952, 7.064], [1.364, 1.772, 7.064], [4.091, 5.315, 7.064], [0.682, 4.134, 7.064], [3.409, 7.677, 7.064], [0.0, 6.496, 7.064]]}}], "notes_on_the_results": {"notes": ["some of the sheet's atoms lie about a bond's length from the contact's, so mixed states may lie in its gap"]}, "run_times": ["starting structure from the learned potential PET-MAD, 2 runs (109 to 120 atoms): 118 to 130 s each on 16 vCPUs (AMD EPYC, Intel Xeon).", "r²SCAN+rVV10 relaxation in our DFT code, 2 runs (109 to 120 atoms): 1,068 to 1,210 s each on 60 vCPUs (AMD EPYC, Intel Xeon).", "r²SCAN+rVV10 single point in our DFT code, 2 runs (109 to 120 atoms): 302 to 310 s each on 60 vCPUs (Intel Xeon).", "r²SCAN+rVV10 single points on the whole and its two parts in our DFT code, 2 runs (109 to 120 atoms): 415 to 510 s each on 60 vCPUs (AMD EPYC, Intel Xeon).", "single point in r²SCAN+rVV10, in our DFT code, 2 runs (77 to 88 atoms): 76 to 115 s each on 16 vCPUs (AMD EPYC)."]}